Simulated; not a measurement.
{"formula": "Rb2UBr6", "space_group": "P2_1/c", "property": "band gap", "method": {"name": "HSE06, without phonons or spin–orbit coupling", "program": "dft", "known_error": "We have no test on such magnets, and in our tests on four magnetic dioxides of actinides HSE06 missed the measured gap by 0.3 eV on average."}, "notes": ["Spin–orbit coupling, which is left out, splits a partly filled f shell, and may change this gap markedly.", "Coordinates of k are in the reciprocal axes of the conventional cell.", "The remaining notes are on the crystal's structure and ground state.", "The ground state's moments on uranium are the spins alone, without the orbital moments that spin–orbit coupling brings. The real moments on uranium, and their order, may be quite different, or they may vanish.", "An order of f orbitals can distort a crystal far more here than it really does.", "r²SCAN+U can choose the wrong magnetic order, or give one to a crystal that really has none."], "caution": "The crystal's structure or ground state is in some doubt; see the notes after the results.", "values": {"band_gap_eV": 3.12, "gap_type": "direct", "valence_top_at": "zone-boundary point k = (0.5, 0, 0)", "conduction_bottom_at": "zone-boundary point k = (0.5, 0, 0)", "least_direct_gap_eV": 3.12, "band_gap_with_spin_orbit_eV": null, "sizes_of_the_largest_moments_within_atomic_spheres_μB": {"U": 1.94}}, "structure": {"cell": {"a": 7.67, "b": 8.378, "c": 13.167, "beta": 124.2}, "sites": [["Rb", "4e", 0.2733, 0.0748, 0.7467], ["U", "2a", 0, 0, 0], ["Br", "4e", 0.1754, 0.0162, 0.2506], ["Br", "4e", 0.2213, 0.7169, 0.0352], ["Br", "4e", 0.3371, 0.1844, 0.0388]], "relaxed_in": "r²SCAN+U (U = 1 eV on uranium)", "starting_structure": "a calculated one from the Materials Project"}, "ground_state": {"method": "r²SCAN+U", "program": "dft", "energy_above_hull_meV_per_atom": 0, "band_gap_eV": 1.78, "band_gap_with_spin_orbit_eV": 1.62, "magnetic_order": "ferromagnetic", "kind_of_order_is_decided_in_this_method": false}, "notes_on_the_results": {"notes": ["Both edges belong to the majority spin.", "HSE06 with spin–orbit coupling isn't set up here for magnets. The change that the coupling makes in r²SCAN+U would leave a gap of 2.96 eV, but what it does to this partly filled shell there needn't hold in HSE06.", "The remaining notes are on the crystal's structure and ground state.", "The crystal's relaxation moved far from the starting structure.", "The crystal's relaxation began in space group P4/mnc with 18 atoms in the primitive cell, and didn't keep that symmetry.", "The magnetic order is undecided, since the lowest states are too close to rank with confidence. The spins lie 7.7 Å or more apart and hardly couple, so they would be paramagnetic at all but the lowest temperatures.", "The gap depends on the order: in r²SCAN+U and on the same k-points, another state, with opposed spins and no net moment, has a gap that is 0.07 eV wider."]}, "run_times": {"this_property": ["HSE06 single point with band energies, 2 runs (18 atoms, 12 k-points, bands at 2 k-points, spin-polarised): 3.6 to 15 min each on 32 vCPUs.", "PBEsol+U single point, 2 runs (18 atoms, 4 k-points, spin-polarised): 24 s to 2.5 min each on 4 vCPUs (AMD EPYC).", "PBEsol+U search for the lowest filling of the orbitals (18 atoms, 4 k-points, spin-polarised, light settings): 3.4 min on 4 vCPUs (AMD EPYC).", "Together these used 10 vCPU-hours."]}}